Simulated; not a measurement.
{"formula": "BiAl2S4", "space_group": "P4/nnc", "property": "point defect", "of": {"defect": "S vacancy"}, "method": {"name": "HSE06 supercell at one k-point, with the atoms held where r²SCAN left them after a search in PBEsol, and corrected for its size", "program": "VASP 6.6.1, with our DFT code for the band gap and the permittivities, and pydefect 0.10.1 for the correction", "known_error": "Seven anion vacancies' levels were 0.5 eV from measured ones on average."}, "notes": ["Charges from +2 to −2 were calculated, in a supercell of 56 atoms whose images lie 10.8 Å apart. There, at one mean-value k-point, away from Γ, VASP relaxed 16 defect structures with PBEsol, and then, with r²SCAN, the best at each charge that the defect held. A relaxation stops, often at its first step in the second functional, once it is predicted to gain under 4 meV more in the first or 8 meV in the second, and that gain is counted. One that runs out of steps may have up to 50 meV left. The size correction (after Kumagai and Oba) uses a static permittivity of 7.6 to 15.8 by axis.", "Only the nearest neighbours are listed, so longer bonds may be left out.", "In such a compound of Bi, HSE06's gap may be too wide as well as too narrow, and the levels' depths err with it.", "The remaining notes are on the crystal's structure and ground state.", "Without spin–orbit coupling, the gap in r²SCAN of a compound of Pb, Bi or Po can be far wider than the real one, as it is in PbTe and Bi₂Te₃.", "With spin–orbit coupling a gap in r²SCAN is usually too narrow, so it needn't be nearer the real one than the gap without."], "values": {"host_band_gap_eV": 3.38, "stable_charges": [2, 0, -1], "transition_levels": [{"charges": "+2/0", "above_valence_band_eV": 1.74, "below_conduction_band_eV": 1.64}, {"charges": "0/-1", "above_valence_band_eV": 2.54, "below_conduction_band_eV": 0.83}]}, "structure": {"origin_choice": 2, "cell": {"a": 7.621, "c": 11.944}, "sites": [["Bi", "4e", 0.25, 0.25, 0.1188], ["Al", "4c", 0.25, 0.75, 0.75], ["Al", "4d", 0.25, 0.75, 0], ["S", "16k", 0.0895, 0.5944, 0.6251]], "relaxed_in": "r²SCAN", "starting_structure": "a calculated one from the Materials Project"}, "ground_state": {"method": "r²SCAN", "program": "our DFT code", "energy_above_hull_meV_per_atom": 0, "magnetic_order": "none"}, "notes_on_the_results": {"notes": ["VASP then ran HSE06 on five of the defect's structures and on the perfect cell, with the atoms held. Those are the states that were stable in r²SCAN or might become so, and the hybrid hasn't tested any other charge. The valence-band top is the perfect cell's highest level, moved by r²SCAN's step from its k-point to the true top, and the gap of 3.4 eV is HSE06's by our DFT code. These values leave out spin–orbit coupling, which narrows the ground state's gap by 0.96 eV.", "As the Fermi level rises through the gap, the defect's charge goes from +2 to 0, then −1. (+2/0) lies 1.74 eV above the valence-band top and 1.64 eV below the conduction-band bottom. It takes more than one electron at once (negative U), and there the charge +1 lies 0.42 eV higher. (0/−1) lies 2.54 eV above the valence-band top and 0.83 eV below the conduction-band bottom.", "Counting from the valence-band top, the study from r²SCAN's energies, in the same gap, has (+2/0) at 1.67 eV; (0/−1) at 2.55 eV.", "At a charge of 0, its 2 nearest Al (at first 2.27 Å away) move about 0.05 Å inwards. At a charge of −1, with one unpaired electron and 63% of the atoms' spin on one Bi, one Bi atom nearby moves 1.0 Å towards the site, and then has 2 S at 2.80 to 3.06 Å, 2 Al at 2.96 Å and 1 Bi at 3.35 Å. At a charge of +2, one Al atom nearby moves 1.4 Å away from the site, and then has 4 S at 2.20 to 2.46 Å, while one other Al atom moves 1.4 Å away from the site."]}, "run_times": {"this_property": ["Our DFT code, r²SCAN single point (28 atoms, 18 k-points): 14 s on 4 vCPUs (AMD EPYC).", "Our DFT code, HSE06 single point with band energies (28 atoms, 18 k-points, bands at 4 k-points): 2.2 min on 32 vCPUs (AMD EPYC).", "Our DFT code, r²SCAN single point with band energies (28 atoms, 32 k-points, bands at 4 k-points): 23 s on 4 vCPUs (AMD EPYC).", "Our DFT code, r²SCAN DFPT Γ-point phonons, permittivity and Born charges with their ground state (28 atoms, 18 k-points, further k-points of its own for the field's response): 62 s on 16 vCPUs (AMD EPYC).", "pydefect, finite-size charge corrections, 20 runs: 2 to 3 s each on 4 vCPUs, summing to 49 s.", "Its runs, timed or not, include those on the perfect crystal, and the semilocal search for the defect's structures."]}}